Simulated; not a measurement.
{"material": "amorphous Al₄₅Si₃₉Hf₁₆ oxynitride with 43% N", "family": "amorphous high-κ oxides", "design": {"base": "Al", "second": "Hf", "second_percent": 16, "third": "Si", "third_percent": 39, "fourth": null, "fourth_percent": 0, "nitrogen": 43}, "nominal_atomic_percent": {"Al": 18.29, "Hf": 6.5, "N": 25.53, "O": 33.84, "Si": 15.85}, "method": "One cell of this glass, which learned potentials quenched from the melt and DFT then relaxed. One cell's values scatter about the glass's. Springs kept the hot anions from pairing. So fast a quench leaves more disorder than a real glass has, and the composition may really crystallise or unmix. VASP then calculated the cells in r²SCAN+rVV10 at one k-point, without spin. A cell counts as relaxed if no force is over 0.15 eV/Å. A learned potential proposes how the ions follow a strain or a field, and directions in which it slides are pinned. That can leave one cell's modulus a fifth too high. The moduli are Voigt's averages, an upper bound. Neighbours are counted within 1.32 times the cation's usual distance to its three nearest anions, and their means are over the cations. The mean bond length averages each kind of bond's median. The formation energy is from the elements' crystals and molecules, whose runs had their own cutoff and k-meshes, with no correction. The electrons' responses are plain r²SCAN's. The spectrum is of independent electrons on a finer mesh, with the empty bands raised by HSE06's shift. Tauc's line is fitted where α is 30,000 to 200,000 per cm, and no gap is given where it ends well below the cells' lowest transitions. The index is at 633 nm, from ε∞ in a finite field, with that spectrum's dispersion.", "check_against_measurements": {"summary": "Against measurements on dense films and bulk glasses of oxides and oxynitrides, this method's mean error, and its root-mean-square error in a change, were: density 1% low and 5% (45 cases); Young's modulus 18% low and 21% (29 cases); index 1% high and 3% (34 cases); dielectric constant κ 3% low and 37% (76 cases); Tauc gap 13% low and 23% (31 cases, and 1 with no value). Over amorphous materials of all sorts, they were 1% high and 2% for 50 bond lengths, and 1% high and 13% for 53 coordination numbers. No formation energy or thermal conductivity was compared.", "properties": {"density": {"bar": "met", "least_change_taken_as_resolved": "12%"}, "Young's modulus": {"bar": "missed, with an error in a change of 21% (23% among films), against a bar of 11% and 64% for predicting no change", "least_change_taken_as_resolved": "26%"}, "refractive index": {"bar": "missed, with an error in a change of 4.1% among films, against a bar of 3.5% and 19% for predicting no change", "least_change_taken_as_resolved": "7%"}, "dielectric constant κ": {"bar": "missed, with an error in a change of 37% (45% among films), against a bar of 15% and 90% for predicting no change", "least_change_taken_as_resolved": "57%"}, "Tauc gap": {"bar": "missed, with an error in a change of 23%, against a bar of 9% and 39% for predicting no change", "least_change_taken_as_resolved": "26%"}, "mean bond length": {"bar": "missed, with an error in a change of 2.7% among films, against a bar of 2% and 22% for predicting no change", "least_change_taken_as_resolved": "4%"}, "mean coordination number": {"bar": "missed, with an error in a change of 13% (15% among films), against a bar of 10% and 69% for predicting no change", "least_change_taken_as_resolved": "17%"}}}, "atoms_in_the_cell": {"Al": 18, "Hf": 7, "N": 26, "O": 34, "Si": 16}, "density_g_per_cm3": 4.44, "youngs_modulus_gpa": 191.231, "mean_coordination": 4.561, "mean_bond_length_angstrom": 1.884, "formation_energy_ev_per_atom": -2.326, "bulk_modulus_gpa": 137.576, "shear_modulus_gpa": 75.387, "failures": [], "structure_from_the_learned_potential": {"cubic_cell_side_angstrom": 10.502, "positions_angstrom": {"Al": [[1.759, 8.214, 4.628], [5.949, 1.992, 7.066], [7.744, 0.029, 9.809], [2.485, 1.072, 2.677], [7.914, 0.276, 2.337], [1.621, 2.84, 0.577], [8.114, 3.151, 8.747], [3.58, 5.742, 6.95], [10.024, 8.68, 9.158], [0.958, 6.37, 6.712], [2.185, 10.415, 10.43], [6.045, 6.927, 8.766], [2.947, 2.695, 7.359], [5.179, 9.913, 3.642], [7.004, 7.03, 6.086], [1.192, 6.258, 2.151], [3.866, 0.989, 5.539], [0.143, 9.761, 2.334]], "Hf": [[9.352, 8.771, 5.121], [3.04, 5.767, 9.829], [9.478, 3.52, 3.319], [4.116, 6.723, 3.236], [4.45, 3.912, 1.849], [10.42, 1.031, 8.347], [2.118, 3.813, 4.24]], "N": [[10.02, 0.475, 5.955], [7.695, 8.686, 6.324], [5.084, 5.647, 9.545], [10.314, 3.173, 1.143], [2.724, 2.82, 2.092], [6.071, 8.007, 10.337], [2.344, 6.78, 7.929], [6.373, 3.276, 8.287], [8.13, 2.466, 4.597], [4.122, 10.336, 10.21], [6.307, 10.104, 8.618], [0.491, 7.807, 5.776], [8.679, 1.713, 9.775], [9.198, 2.592, 7.294], [5.2, 8.657, 2.201], [4.233, 1.277, 7.538], [8.98, 4.637, 9.46], [10.141, 5.16, 7.024], [8.95, 9.98, 8.456], [5.23, 7.054, 6.928], [7.32, 0.885, 6.61], [10.331, 6.05, 0.894], [1.238, 9.476, 9.01], [3.664, 4.22, 8.002], [7.779, 7.177, 2.067], [1.726, 10.352, 1.632]], "O": [[8.097, 4.839, 3.186], [0.881, 9.676, 4.056], [6.813, 10.395, 0.864], [3.469, 7.867, 5.132], [0.697, 4.882, 3.204], [5.445, 2.099, 5.312], [2.284, 0.15, 5.925], [8.254, 2.076, 2.093], [3.843, 4.843, 3.722], [2.253, 5.32, 5.771], [6.131, 6.611, 4.32], [5.036, 9.722, 5.493], [2.198, 7.315, 3.179], [3.021, 2.625, 5.584], [9.552, 0.281, 1.202], [1.22, 1.632, 3.892], [3.818, 0.517, 3.713], [1.163, 2.675, 7.48], [2.993, 7.776, 10.127], [6.532, 0.534, 3.478], [0.149, 3.437, 5.118], [7.571, 6.302, 7.778], [8.465, 6.815, 4.831], [1.376, 4.343, 10.061], [1.444, 1.511, 9.865], [2.881, 5.697, 1.423], [5.828, 2.991, 2.891], [10.029, 7.113, 8.497], [5.448, 5.961, 1.849], [4.462, 3.335, 10.425], [10.418, 7.961, 2.363], [9.098, 8.439, 0.131], [8.954, 9.806, 3.362], [3.759, 9.119, 7.775]], "Si": [[7.53, 9.939, 7.394], [5.061, 4.031, 9.021], [10.454, 3.576, 6.73], [5.374, 9.442, 0.531], [10.262, 4.61, 0.071], [4.653, 10.5, 8.59], [4.433, 8.447, 6.336], [9.13, 5.811, 8.216], [2.446, 8.299, 8.682], [7.596, 6.316, 3.55], [6.228, 7.338, 1.376], [9.278, 1.872, 0.826], [0.969, 0.499, 5.074], [6.526, 2.133, 4.077], [9.325, 7.352, 1.292], [8.664, 1.602, 5.961]]}}, "structure_relaxed_by_dft": {"cubic_cell_side_angstrom": 10.497, "positions_angstrom": {"Al": [[1.779, 8.237, 4.634], [5.939, 1.984, 7.057], [7.73, 0.079, 9.781], [2.478, 1.065, 2.675], [7.908, 0.283, 2.322], [1.643, 2.845, 0.572], [8.111, 3.157, 8.748], [3.585, 5.739, 6.935], [10.004, 8.687, 9.174], [0.977, 6.351, 6.683], [2.186, 10.405, 10.43], [6.043, 6.905, 8.764], [2.943, 2.696, 7.339], [5.176, 9.907, 3.639], [7.008, 7.028, 6.083], [1.187, 6.267, 2.176], [3.863, 0.977, 5.529], [0.132, 9.748, 2.329]], "Hf": [[9.365, 8.744, 5.085], [3.035, 5.777, 9.842], [9.483, 3.511, 3.322], [4.112, 6.712, 3.25], [4.452, 3.922, 1.839], [10.429, 1.023, 8.342], [2.116, 3.796, 4.223]], "N": [[10.013, 0.481, 5.969], [7.696, 8.686, 6.297], [5.079, 5.631, 9.557], [10.328, 3.185, 1.139], [2.721, 2.823, 2.107], [6.072, 7.992, 10.331], [2.353, 6.782, 7.908], [6.364, 3.251, 8.298], [8.123, 2.476, 4.598], [4.12, 10.329, 10.206], [6.296, 10.101, 8.606], [0.505, 7.809, 5.779], [8.677, 1.732, 9.779], [9.185, 2.594, 7.3], [5.204, 8.649, 2.199], [4.222, 1.275, 7.52], [8.982, 4.641, 9.461], [10.151, 5.159, 7.031], [8.935, 9.984, 8.46], [5.236, 7.062, 6.945], [7.31, 0.887, 6.6], [10.345, 6.056, 0.899], [1.225, 9.489, 8.992], [3.67, 4.218, 7.974], [7.774, 7.161, 2.075], [1.728, 10.328, 1.637]], "O": [[8.09, 4.816, 3.181], [0.854, 9.67, 4.056], [6.819, 10.397, 0.845], [3.48, 7.858, 5.142], [0.692, 4.877, 3.213], [5.442, 2.106, 5.305], [2.283, 0.128, 5.895], [8.266, 2.084, 2.1], [3.845, 4.826, 3.711], [2.259, 5.31, 5.758], [6.13, 6.595, 4.332], [5.022, 9.736, 5.499], [2.203, 7.324, 3.191], [3.009, 2.606, 5.568], [9.573, 0.301, 1.205], [1.196, 1.631, 3.876], [3.813, 0.516, 3.706], [1.161, 2.659, 7.471], [2.951, 7.781, 10.124], [6.528, 0.536, 3.465], [0.143, 3.425, 5.12], [7.57, 6.281, 7.769], [8.475, 6.806, 4.822], [1.39, 4.351, 10.05], [1.444, 1.511, 9.857], [2.885, 5.706, 1.433], [5.829, 2.987, 2.871], [10.011, 7.123, 8.518], [5.448, 5.948, 1.858], [4.415, 3.327, 10.411], [10.402, 7.935, 2.425], [9.133, 8.456, 0.179], [8.943, 9.81, 3.349], [3.748, 9.121, 7.773]], "Si": [[7.528, 9.932, 7.376], [5.046, 4.019, 9.015], [10.444, 3.57, 6.731], [5.379, 9.433, 0.523], [10.27, 4.618, 0.073], [4.648, 0.008, 8.586], [4.443, 8.448, 6.346], [9.137, 5.814, 8.216], [2.419, 8.298, 8.666], [7.592, 6.294, 3.55], [6.223, 7.324, 1.375], [9.291, 1.885, 0.826], [0.951, 0.502, 5.07], [6.523, 2.133, 4.064], [9.327, 7.342, 1.318], [8.656, 1.606, 5.961]]}}, "run_times": ["melt and quench on the learned potential PET-MAD-S 1.6 (with VASP's single points, to correct its pressure), 6 runs (96 to 101 atoms): 4,560 to 11,738 s each on 4 vCPUs (AMD EPYC).", "r²SCAN+rVV10 relaxation in VASP, 6 runs (96 to 101 atoms): 192 to 751 s each on 16 vCPUs (AMD EPYC, Intel Xeon).", "r²SCAN response to a field in VASP, 4 runs (96 to 101 atoms): 756 to 2,636 s each on 16 vCPUs (AMD EPYC).", "r²SCAN+rVV10 force constants in VASP, 4 runs (96 to 101 atoms): 383 to 1,116 s each on 16 vCPUs (AMD EPYC, Intel Xeon).", "r²SCAN+rVV10 elastic constants in VASP, 6 runs (96 to 101 atoms): 791 to 1,776 s each on 16 vCPUs (AMD EPYC, Intel Xeon).", "HSE06 levels in VASP, 4 runs (96 to 101 atoms): 125 to 270 s each on 16 vCPUs (AMD EPYC, Intel Xeon).", "r²SCAN optical spectrum in VASP, 4 runs (96 to 101 atoms): 331 to 463 s each on 16 vCPUs (AMD EPYC, Intel Xeon)."]}